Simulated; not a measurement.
{"material": "HfRu on AlN(10-10)", "family": "contacts to nitride semiconductors", "design": {"semiconductor": "AlN", "face": "(10-10)", "contact": "HfRu"}, "name": "HfRu on AlN(10-10)", "semiconductor": "AlN", "semiconductor_face": "(10-10)", "contact": "HfRu", "contact_structure": "relaxed from COD 1538250", "contact_space_group": "Pm-3m", "spin": "none, so any magnetic order is left out", "terminating_element": null, "segregated_element": null, "method": "Periodic cells of alternating semiconductor and contact, each with two interfaces and its own orientation of the contact, which takes the strain. The learned potential PET-MAD chose each cell's endings and arrangement. Our DFT code then relaxed all but the semiconductor's middle in r²SCAN (PAW, 480 eV). A barrier joins r²SCAN's Fermi level to the bulk's HSE06 band edges through the electrostatic potential in that middle, with spin–orbit coupling in the valence edge. It and the interface energy are means of the cell's two interfaces. The interface energy is against the bulk semiconductor and the strained contact, whose strain energy is the learned potential's, at the chemical potentials given, which are in the middle of any range that is left free, and against the pure element for any added atoms. That with no reservoir has each cell at the potentials that favour it least, of those that the two crystals allow. A relaxation has settled once its forces are under 0.12 eV/Å and the next step promises under 0.03 eV, or once they are under 0.35 eV/Å and two steps have gained under 0.03 eV.", "check_against_measurements": {"summary": "This method failed its comparison with measurements on such contacts. Against published electron barriers of 13 contacts on GaN and AlN, it was 1.16 eV off (root mean square), though studies of n-type and p-type layers differ by more than that among themselves. Within one study, the difference between two contacts was 1.00 eV off, which is worse than the 0.42 eV of predicting none. AlGaN₂, BN, most compounds and interface energies are unchecked. That comparison came before the search was made to favour stoichiometric faces, and a rerun of most of its cases was still worse than predicting none. The calculated gaps of GaN and AlN are 3.15 and 5.61 eV, against a measured 3.43 (Liu et al., MRS Proceedings) and 6.02 (Physical Review B 82, 075208, 2010). So these values are this method's, and aren't known to be a real contact's.", "properties": {}}, "notes": ["with one cell, the barrier is that of the arrangement found, and another search could give a different one", "every interface is clean and at 0 K; the search lets the outer 3 to 4 Å of each crystal mix, which for a reactive metal can take up most or all of the contact, as that may be only 11 Å thick", "the search is short and can miss the lowest arrangement, and the barriers have no image lowering or band bending", "the k-mesh is shifted to leave out the zone's centre, so states at a band's very edge aren't sampled; a negative barrier means that the Fermi level lies in the band, and its size is rough", "VASP supplied the band edges' small steps from the k-mesh to the true extrema, and the spin–orbit shift", "in choosing the cells, any more or less N than a stoichiometric face has was priced at whichever end of the semiconductor's range of chemical potentials favours it least"], "electron_barrier_eV": 2.91, "hole_barrier_eV": 2.7, "hse06_band_gap_eV": 5.61, "interface_energy_J_per_m2": 2.59, "interface_energy_with_no_reservoir_J_per_m2": 3.26, "values_are": "means over the cells", "cells_without_a_result": 0, "barrier_standard_error_eV": 0.27, "barrier_standard_error_is": "from the 0.27 eV by which such a contact's cells usually scatter", "chemical_potentials_against_the_elements_eV": {"Al": -1.63, "N": -1.63, "Hf": -0.86, "Ru": -0.86}, "cells": [{"contact_face": "(100)", "contact_strains_percent": [2.6, -3.9], "area_angstrom2": 61.8, "formula": "Al80Hf30N80Ru24", "electron_barrier_eV": 2.91, "hole_barrier_eV": 2.7, "interface_energy_J_per_m2": 2.59, "k_mesh": [4, 4, 1], "largest_force_eV_per_angstrom": 0.059, "relaxation_settled": true, "thickest_mixed_layer_angstrom": 0.0, "contact_atoms": 54, "contact_atoms_over_3.6_angstrom_from_the_semiconductors": 34, "structure_from_the_learned_potential": {"lattice_angstrom": [[6.212, 0.0, 0.0], [0.0, 9.947, 0.0], [1.538, -2.482, 42.587]], "species": ["Hf", "Hf", "Hf", "Hf", "Hf", "Hf", "Ru", "Ru", "Ru", "Ru", "Ru", "Ru", "Hf", "Hf", "Hf", "Hf", "Hf", "Hf", "N", "N", "N", "N", "Al", "Al", "Al", "Al", "Al", "Al", "N", "N", "Al", "Al", "N", "N", "N", "N", "Al", "Al", "N", "N", "Al", "Al", "Al", "Al", "N", "N", "Al", "Al", "N", "N", "N", "N", "N", "N", "Al", "Al", "Al", "Al", "Al", "N", "Al", "N", "Al", "N", "Al", "N", "Al", "N", "Al", "N", "Al", "N", "Al", "N", "Al", "N", "Al", "N", "Al", "N", "Al", "N", "Al", "N", "Al", "N", "Al", "N", "Al", "N", "Al", "N", "Al", "N", "Al", "N", "Al", "N", "Al", "N", "Al", "N", "Al", "N", "Al", "N", "Al", "N", "Al", "N", "Al", "N", "Al", "N", "Al", "N", "Al", "N", "Al", "N", "Al", "N", "Al", "N", "Al", "N", "Al", "N", "Al", "N", "Al", "N", "Al", "N", "Al", "N", "Al", "N", "Al", "Al", "Al", "Al", "N", "N", "N", "N", "N", "N", "Al", "Al", "N", "N", "Al", "Al", "Al", "Al", "N", "N", "Al", "Al", "N", "N", "N", "N", "Al", "Al", "N", "N", "Al", "Al", "Al", "Al", "Al", "Al", "N", "N", "N", "N", "Hf", "Hf", "Hf", "Hf", "Hf", "Hf", "Ru", "Ru", "Ru", "Ru", "Ru", "Ru", "Hf", "Hf", "Hf", "Hf", "Hf", "Hf", "Ru", "Ru", "Ru", "Ru", "Ru", "Ru", "Hf", "Hf", "Hf", "Hf", "Hf", "Hf", "Ru", "Ru", "Ru", "Ru", "Ru", "Ru"], "cartesian_positions_angstrom": [[1.561, 8.059, -18.172], [4.667, 8.059, -18.172], [4.666, 4.695, -17.94], [1.56, 4.695, -17.94], [1.562, 1.468, -17.94], [4.668, 1.468, -17.94], [6.218, 9.715, -16.516], [3.112, 9.715, -16.516], [3.111, 6.384, -16.467], [6.217, 6.384, -16.467], [6.214, 3.098, -16.233], [3.108, 3.098, -16.233], [1.56, 8.062, -15.089], [4.666, 8.063, -15.089], [4.659, 1.318, -14.506], [1.553, 1.318, -14.506], [4.66, 4.827, -14.491], [1.554, 4.827, -14.491], [3.105, 1.004, -13.102], [-0.001, 1.004, -13.102], [6.211, 5.074, -12.962], [3.105, 5.074, -12.962], [0.003, 7.044, -12.93], [3.109, 7.044, -12.93], [0.001, 2.986, -12.866], [3.106, 2.986, -12.866], [3.104, 0.075, -11.404], [-0.002, 0.075, -11.404], [6.211, 8.044, -11.319], [3.105, 8.044, -11.319], [-0.001, 4.939, -11.06], [3.105, 4.939, -11.06], [-0.002, 3.091, -11.01], [3.104, 3.091, -11.01], [4.657, 0.552, -10.411], [1.551, 0.552, -10.411], [1.552, 7.518, -10.346], [4.658, 7.518, -10.346], [4.657, 5.615, -10.283], [1.551, 5.615, -10.283], [4.657, 2.439, -10.231], [1.551, 2.439, -10.232], [4.658, 9.948, -8.564], [1.552, 9.948, -8.564], [4.658, 8.063, -8.554], [1.552, 8.063, -8.554], [4.658, 4.983, -8.474], [1.552, 4.983, -8.474], [4.658, 3.078, -8.471], [1.552, 3.078, -8.471], [3.105, 0.59, -7.658], [6.21, 0.59, -7.658], [3.105, 5.58, -7.613], [-0.001, 5.58, -7.613], [3.105, 7.479, -7.633], [6.211, 7.479, -7.633], [6.211, 2.489, -7.591], [3.105, 2.489, -7.591], [3.106, 0.012, -5.837], [3.106, 8.062, -5.845], [3.106, 4.987, -5.814], [3.106, 3.087, -5.819], [6.212, 0.012, -5.837], [6.212, 8.062, -5.845], [6.212, 4.987, -5.814], [6.212, 3.087, -5.819], [1.553, 7.475, -4.931], [1.553, 5.576, -4.931], [1.553, 2.501, -4.931], [1.553, 0.602, -4.931], [4.659, 7.475, -4.931], [4.659, 5.576, -4.931], [4.659, 2.501, -4.931], [4.659, 0.602, -4.931], [4.659, 0.014, -3.138], [4.659, 8.062, -3.138], [4.659, 4.988, -3.138], [4.659, 3.089, -3.138], [1.553, 0.014, -3.138], [1.553, 8.062, -3.138], [1.553, 4.988, -3.138], [1.553, 3.089, -3.138], [3.106, 7.475, -2.242], [3.106, 5.576, -2.242], [3.106, 2.501, -2.242], [3.106, 0.602, -2.242], [6.212, 7.475, -2.242], [6.212, 5.576, -2.242], [6.212, 2.501, -2.242], [6.212, 0.602, -2.242], [6.212, 0.014, -0.448], [6.212, 8.062, -0.448], [6.212, 4.988, -0.448], [6.212, 3.089, -0.448], [3.106, 0.014, -0.448], [3.106, 8.062, -0.448], [3.106, 4.988, -0.448], [3.106, 3.089, -0.448], [4.659, 7.475, 0.448], [4.659, 5.576, 0.448], [4.659, 2.501, 0.448], [4.659, 0.602, 0.448], [1.553, 7.475, 0.448], [1.553, 5.576, 0.448], [1.553, 2.501, 0.448], [1.553, 0.602, 0.448], [1.553, 0.014, 2.242], [1.553, 8.062, 2.242], [1.553, 4.988, 2.242], [1.553, 3.089, 2.242], [4.659, 0.014, 2.242], [4.659, 8.062, 2.242], [4.659, 4.988, 2.242], [4.659, 3.089, 2.242], [6.212, 7.475, 3.138], [6.212, 5.576, 3.138], [6.212, 2.501, 3.138], [6.212, 0.602, 3.138], [3.106, 7.475, 3.138], [3.106, 5.576, 3.138], [3.106, 2.501, 3.138], [3.106, 0.602, 3.138], [3.106, 0.014, 4.931], [3.106, 8.062, 4.931], [3.106, 4.988, 4.931], [3.106, 3.089, 4.931], [6.212, 0.014, 4.931], [6.212, 8.062, 4.931], [6.212, 4.988, 4.931], [6.212, 3.089, 4.931], [1.553, 7.474, 5.837], [1.553, 5.576, 5.844], [1.553, 2.501, 5.814], [1.553, 0.602, 5.819], [4.659, 7.474, 5.837], [4.658, 5.576, 5.844], [4.659, 2.501, 5.814], [4.659, 0.602, 5.819], [4.66, 9.951, 7.591], [1.554, 9.951, 7.591], [4.66, 4.994, 7.632], [1.554, 4.994, 7.632], [1.554, 3.095, 7.613], [4.66, 3.095, 7.613], [4.66, 8.052, 7.658], [1.554, 8.052, 7.658], [3.107, 0.594, 8.471], [6.213, 0.594, 8.471], [0.001, 2.499, 8.474], [3.107, 2.499, 8.474], [6.212, 5.579, 8.553], [3.106, 5.579, 8.553], [3.107, 7.465, 8.564], [6.213, 7.465, 8.564], [3.108, 9.903, 10.232], [0.002, 9.903, 10.232], [3.108, 3.131, 10.283], [0.002, 3.131, 10.283], [0.001, 5.034, 10.344], [3.107, 5.034, 10.344], [3.108, 8.016, 10.412], [0.002, 8.016, 10.412], [4.66, 0.609, 11.011], [1.554, 0.609, 11.011], [1.555, 2.457, 11.061], [4.661, 2.457, 11.061], [4.66, 5.561, 11.316], [1.554, 5.561, 11.316], [1.556, 7.538, 11.404], [4.661, 7.538, 11.404], [1.56, 0.503, 12.868], [4.666, 0.503, 12.868], [4.662, 4.57, 12.932], [1.556, 4.57, 12.932], [1.554, 2.594, 12.963], [4.66, 2.594, 12.963], [4.662, 8.467, 13.102], [1.556, 8.467, 13.102], [0.002, 2.347, 14.49], [3.108, 2.347, 14.49], [0.004, 8.78, 14.508], [3.11, 8.781, 14.508], [3.108, 5.573, 15.099], [0.002, 5.573, 15.1], [4.656, 0.615, 16.24], [1.55, 0.615, 16.24], [4.658, 3.894, 16.478], [1.552, 3.894, 16.478], [1.553, 7.232, 16.524], [4.659, 7.232, 16.524], [3.106, 8.929, 17.946], [6.212, 8.928, 17.946], [6.211, 2.206, 17.948], [3.105, 2.207, 17.948], [3.105, 5.573, 18.18], [6.211, 5.573, 18.18], [4.657, 7.272, 19.707], [4.655, 3.871, 19.695], [4.656, 0.597, 19.642], [1.551, 7.272, 19.707], [1.55, 3.871, 19.695], [1.55, 0.597, 19.642], [3.101, 5.573, 21.297], [3.102, 2.239, 21.297], [3.103, 8.904, 21.297], [6.207, 5.573, 21.297], [6.208, 2.239, 21.297], [6.209, 8.904, 21.297], [4.654, 7.274, 22.888], [4.652, 3.872, 22.902], [4.653, 0.599, 22.954], [1.548, 7.274, 22.888], [1.546, 3.872, 22.902], [1.547, 0.599, 22.954]]}, "structure_relaxed_in_r2scan": {"lattice_angstrom": [[6.212, 0.0, 0.0], [0.0, 9.947, 0.0], [1.551, -2.485, 42.582]], "species": ["Hf", "Hf", "Hf", "Hf", "Hf", "Hf", "Ru", "Ru", "Ru", "Ru", "Ru", "Ru", "Hf", "Hf", "Hf", "Hf", "Hf", "Hf", "N", "N", "N", "N", "Al", "Al", "Al", "Al", "Al", "Al", "N", "N", "Al", "Al", "N", "N", "N", "N", "Al", "Al", "N", "N", "Al", "Al", "Al", "Al", "N", "N", "Al", "Al", "N", "N", "N", "N", "N", "N", "Al", "Al", "Al", "Al", "Al", "N", "Al", "N", "Al", "N", "Al", "N", "Al", "N", "Al", "N", "Al", "N", "Al", "N", "Al", "N", "Al", "N", "Al", "N", "Al", "N", "Al", "N", "Al", "N", "Al", "N", "Al", "N", "Al", "N", "Al", "N", "Al", "N", "Al", "N", "Al", "N", "Al", "N", "Al", "N", "Al", "N", "Al", "N", "Al", "N", "Al", "N", "Al", "N", "Al", "N", "Al", "N", "Al", "N", "Al", "N", "Al", "N", "Al", "N", "Al", "N", "Al", "N", "Al", "N", "Al", "N", "Al", "N", "Al", "N", "Al", "Al", "Al", "Al", "N", "N", "N", "N", "N", "N", "Al", "Al", "N", "N", "Al", "Al", "Al", "Al", "N", "N", "Al", "Al", "N", "N", "N", "N", "Al", "Al", "N", "N", "Al", "Al", "Al", "Al", "Al", "Al", "N", "N", "N", "N", "Hf", "Hf", "Hf", "Hf", "Hf", "Hf", "Ru", "Ru", "Ru", "Ru", "Ru", "Ru", "Hf", "Hf", "Hf", "Hf", "Hf", "Hf", "Ru", "Ru", "Ru", "Ru", "Ru", "Ru", "Hf", "Hf", "Hf", "Hf", "Hf", "Hf", "Ru", "Ru", "Ru", "Ru", "Ru", "Ru"], "cartesian_positions_angstrom": [[1.555, 8.053, -18.185], [4.661, 8.054, -18.185], [4.661, 4.694, -17.953], [1.555, 4.694, -17.953], [1.555, 1.463, -17.962], [4.661, 1.463, -17.962], [6.213, 9.698, -16.535], [3.108, 9.698, -16.535], [3.108, 6.415, -16.488], [6.213, 6.415, -16.488], [6.213, 3.1, -16.291], [3.107, 3.1, -16.291], [1.554, 8.08, -15.161], [4.66, 8.08, -15.161], [4.66, 1.348, -14.523], [1.554, 1.348, -14.523], [4.66, 4.783, -14.51], [1.554, 4.783, -14.51], [3.107, 1.0, -13.102], [0.001, 1.0, -13.102], [6.213, 5.124, -12.964], [3.107, 5.124, -12.964], [0.001, 7.081, -12.967], [3.107, 7.081, -12.967], [0.001, 2.97, -12.848], [3.107, 2.97, -12.848], [3.106, 0.072, -11.411], [0.001, 0.072, -11.411], [6.213, 8.047, -11.312], [3.107, 8.047, -11.312], [0.001, 4.957, -11.074], [3.107, 4.957, -11.074], [0.001, 3.11, -11.0], [3.107, 3.11, -11.0], [4.659, 0.56, -10.399], [1.554, 0.56, -10.399], [1.554, 7.524, -10.353], [4.66, 7.524, -10.353], [4.66, 5.624, -10.276], [1.554, 5.624, -10.276], [4.66, 2.449, -10.239], [1.554, 2.449, -10.239], [4.659, 9.954, -8.575], [1.553, 9.954, -8.575], [4.659, 8.068, -8.545], [1.553, 8.068, -8.545], [4.659, 4.988, -8.489], [1.553, 4.988, -8.489], [4.659, 3.083, -8.463], [1.553, 3.083, -8.463], [3.106, 0.594, -7.652], [6.212, 0.594, -7.652], [3.106, 5.583, -7.608], [0.0, 5.583, -7.609], [3.106, 7.483, -7.638], [6.212, 7.483, -7.638], [6.212, 2.493, -7.596], [3.106, 2.493, -7.596], [3.106, 0.013, -5.845], [3.106, 8.062, -5.837], [3.106, 4.988, -5.822], [3.106, 3.089, -5.812], [6.212, 0.013, -5.845], [6.212, 8.062, -5.837], [6.212, 4.988, -5.822], [6.212, 3.09, -5.812], [1.553, 7.475, -4.931], [1.553, 5.576, -4.931], [1.553, 2.501, -4.931], [1.553, 0.602, -4.931], [4.659, 7.475, -4.931], [4.659, 5.576, -4.931], [4.659, 2.501, -4.931], [4.659, 0.602, -4.931], [4.659, 0.014, -3.138], [4.659, 8.062, -3.138], [4.659, 4.988, -3.138], [4.659, 3.089, -3.138], [1.553, 0.014, -3.138], [1.553, 8.062, -3.138], [1.553, 4.988, -3.138], [1.553, 3.089, -3.138], [3.106, 7.475, -2.242], [3.106, 5.576, -2.242], [3.106, 2.501, -2.242], [3.106, 0.602, -2.242], [6.212, 7.475, -2.242], [6.212, 5.576, -2.242], [6.212, 2.501, -2.242], [6.212, 0.602, -2.242], [6.212, 0.014, -0.448], [6.212, 8.062, -0.448], [6.212, 4.988, -0.448], [6.212, 3.089, -0.448], [3.106, 0.014, -0.448], [3.106, 8.062, -0.448], [3.106, 4.988, -0.448], [3.106, 3.089, -0.448], [4.659, 7.475, 0.448], [4.659, 5.576, 0.448], [4.659, 2.501, 0.448], [4.659, 0.602, 0.448], [1.553, 7.475, 0.448], [1.553, 5.576, 0.448], [1.553, 2.501, 0.448], [1.553, 0.602, 0.448], [1.553, 0.014, 2.242], [1.553, 8.062, 2.242], [1.553, 4.988, 2.242], [1.553, 3.089, 2.242], [4.659, 0.014, 2.242], [4.659, 8.062, 2.242], [4.659, 4.988, 2.242], [4.659, 3.089, 2.242], [6.212, 7.475, 3.138], [6.212, 5.576, 3.138], [6.212, 2.501, 3.138], [6.212, 0.602, 3.138], [3.106, 7.475, 3.138], [3.106, 5.576, 3.138], [3.106, 2.501, 3.138], [3.106, 0.602, 3.138], [3.106, 0.014, 4.931], [3.106, 8.062, 4.931], [3.106, 4.988, 4.931], [3.106, 3.089, 4.931], [6.212, 0.014, 4.931], [6.212, 8.062, 4.931], [6.212, 4.988, 4.931], [6.212, 3.089, 4.931], [1.553, 7.474, 5.844], [1.553, 5.576, 5.837], [1.553, 2.501, 5.821], [1.553, 0.603, 5.812], [4.659, 7.474, 5.845], [4.659, 5.576, 5.837], [4.659, 2.501, 5.821], [4.659, 0.603, 5.812], [4.659, 9.954, 7.596], [1.553, 9.954, 7.596], [4.659, 4.996, 7.638], [1.553, 4.996, 7.638], [1.553, 3.096, 7.608], [4.659, 3.096, 7.608], [4.659, 8.055, 7.652], [1.553, 8.055, 7.652], [3.106, 0.598, 8.463], [6.212, 0.598, 8.463], [-0.0, 2.502, 8.489], [3.106, 2.502, 8.489], [6.212, 5.582, 8.545], [3.106, 5.582, 8.545], [3.106, 7.469, 8.575], [6.212, 7.469, 8.575], [3.106, 9.911, 10.239], [-0.0, 9.911, 10.239], [3.106, 3.139, 10.276], [-0.0, 3.139, 10.276], [-0.0, 5.039, 10.352], [3.106, 5.039, 10.352], [3.106, 8.022, 10.399], [-0.0, 8.022, 10.399], [4.659, 0.625, 10.999], [1.553, 0.625, 10.999], [1.553, 2.472, 11.074], [4.659, 2.472, 11.074], [4.659, 5.562, 11.311], [1.553, 5.562, 11.311], [1.553, 7.534, 11.411], [4.659, 7.534, 11.411], [1.553, 0.485, 12.848], [4.659, 0.485, 12.848], [4.659, 4.596, 12.966], [1.553, 4.596, 12.966], [1.553, 2.639, 12.964], [4.659, 2.639, 12.964], [4.659, 8.462, 13.102], [1.553, 8.462, 13.102], [-0.0, 2.297, 14.509], [3.106, 2.297, 14.509], [0.0, 8.81, 14.523], [3.106, 8.81, 14.523], [3.106, 5.596, 15.16], [-0.0, 5.596, 15.16], [4.659, 0.615, 16.291], [1.553, 0.615, 16.291], [4.658, 3.93, 16.487], [1.552, 3.93, 16.487], [1.552, 7.213, 16.534], [4.658, 7.213, 16.534], [3.105, 8.926, 17.962], [6.211, 8.926, 17.962], [6.211, 2.21, 17.952], [3.105, 2.21, 17.952], [3.105, 5.569, 18.184], [6.211, 5.569, 18.184], [4.658, 7.259, 19.701], [4.658, 3.88, 19.689], [4.658, 0.6, 19.646], [1.552, 7.259, 19.701], [1.552, 3.88, 19.689], [1.552, 0.6, 19.646], [3.105, 5.575, 21.291], [3.105, 2.236, 21.29], [3.105, 8.909, 21.291], [6.211, 5.575, 21.291], [6.211, 2.236, 21.29], [6.211, 8.909, 21.291], [4.658, 7.258, 22.88], [4.658, 3.879, 22.892], [4.658, 0.6, 22.935], [1.552, 7.258, 22.88], [1.552, 3.879, 22.892], [1.552, 0.6, 22.935]]}}], "notes_on_the_results": {"notes": ["the search could add or remove atoms at the chemical potentials given, as if from a reservoir, and the interface energy includes what that gained; had the two crystals been their only source, with pure elements left over, the same cells would give 3.26 J/m², or less if those elements reacted in turn"]}, "run_times": ["structure search with the learned potential PET-MAD (214 atoms): 706 s on 16 vCPUs (AMD EPYC).", "r²SCAN relaxation in our DFT code (214 atoms): 280 s on 16 vCPUs (AMD EPYC).", "r²SCAN single point in our DFT code (214 atoms): 1,352 s on 16 vCPUs (AMD EPYC)."]}